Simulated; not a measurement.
{"formula": "TlSmGeS4", "space_group": "P2_1/m", "property": "relaxed structure and formation energy", "method": {"name": "r²SCAN+rVV10", "program": "our DFT code"}, "notes": ["A learned potential took the relaxation's first steps, and DFT finished it. No distortion of lower symmetry was looked for, except any that an order of spins or orbitals brings, so the crystal may be unstable against one.", "The values with spin–orbit coupling rest on a further run, with no atom moved. All the others leave it out. In our tests on six compounds, our DFT code and VASP differed by 0.01 eV per atom on average in the coupling's effect on the formation energy.", "The hull is built from a list of measured and predicted phases of these elements, in the same method. Most of those were relaxed by a learned potential and then loosely by DFT, which in a few left the potential's cell as it was.", "A label such as S1 counts that element's sites, in the structure's order.", "Our list of phases has no other structure of this formula, so none was compared.", "Sm is calculated as trivalent, with its 4f electrons held in the core, so their moment and levels are left out. Its PAW file is pslibrary's, regenerated with an added f projector that was set by agreement with VASP.", "Holding 4f in the core leaves false steps in formation energy from one lanthanide to the next. The energy above the hull mostly cancels these steps. A frozen 4f shell overstates the lanthanides' contraction. In our r²SCAN tests against measured cells, insulators' volumes were typically 2% too large with Pr or Nd and 1 to 2% too small with Dy to Tm, against 0.5% too large with Y, La or Lu. Sm's empty 4f level may really lie below the conduction band, and narrow the gap.", "The gap in r²SCAN+rVV10 is usually too narrow, unless a real 4f level lies inside it.", "Its values with spin–orbit coupling are our DFT code's without it, plus the changes that VASP finds in r²SCAN, since our DFT code can't add it with our PAW files that hold 4f electrons in the core."], "values": {"formation_energy_eV_per_atom": -1.188, "energy_above_hull_meV_per_atom": 0, "band_gap_eV": 2.26, "gap_is_direct": false, "least_direct_gap_eV": 2.36, "density_g_per_cm3": 5.28, "volume_Å3_per_atom": 24.96, "magnetic_order_without_4f_moments": "none", "formation_energy_with_spin_orbit_eV_per_atom": -1.166, "band_gap_with_spin_orbit_eV": 2.23, "least_direct_gap_with_spin_orbit_eV": 2.3, "dimensions_of_bonding": 3, "is_polar": false, "nearest_neighbours_Å": {"Ge–S": 2.18, "Sm–S": 2.82, "Tl–S": 3.13}, "neighbours": {"Tl": "8 S at 3.13 to 3.45 Å", "Sm": "8 S (6 at 2.82 to 2.87 and 2 at 3.49 Å) and 2 Ge at 3.40 and 3.43 Å [1 more S at 4.05 Å]", "Ge": "4 S (1 at 2.18, 2 at 2.21 and 1 at 2.22 Å) [GeS₄ tetrahedron, angles 101 to 114°]", "S1": "1 Ge at 2.22 Å, 3 Sm (1 at 2.82 and 2 at 3.49 Å) and 1 Tl at 3.13 Å", "S2": "1 Ge at 2.18 Å, 1 Sm at 2.83 Å and 3 Tl (1 at 3.22 and 2 at 3.45 Å)", "S3": "1 Ge at 2.21 Å, 2 Sm at 2.87 Å and 2 Tl at 3.31 and 3.38 Å"}, "shortest_distances_of_other_pairs_Å": {"Tl–Ge": 3.76}, "lowest_mixture_of_other_formulas": [{"formula": "Sm12Ge5S28", "space_group": "P1", "share_of_atoms": 0.536, "formation_energy_eV_per_atom": -1.777, "structure_is_by_analogy": true}, {"formula": "Tl2GeS3", "space_group": "P-1", "share_of_atoms": 0.357, "formation_energy_eV_per_atom": -0.497, "structure_is_from": "the Materials Project"}, {"formula": "Tl2Ge2S5", "space_group": "C2/c", "share_of_atoms": 0.107, "formation_energy_eV_per_atom": -0.485, "structure_is_from": "the Materials Project"}], "energy_above_that_mixture_meV_per_atom": -7}, "structure": {"cell": {"a": 6.508, "b": 6.577, "c": 8.579, "beta": 107.93}, "sites": [["Tl", "2e", 0.2403, 0.25, 0.4346], ["Sm", "2e", 0.2677, 0.25, 0.9443], ["Ge", "2e", 0.7185, 0.25, 0.8162], ["S", "2e", 0.9205, 0.25, 0.0767], ["S", "2e", 0.916, 0.25, 0.6518], ["S", "4f", 0.5081, 0.0088, 0.2193]], "relaxed_in": "r²SCAN+rVV10", "before_relaxation": {"source": "a calculated one from the Alexandria database", "space_group": "P2_1/m", "cell": {"a": 6.606, "b": 6.674, "c": 8.793, "beta": 106.86}, "sites": [["Tl", "2e", 0.2356, 0.25, 0.4301], ["Sm", "2e", 0.2705, 0.25, 0.9457], ["Ge", "2e", 0.7257, 0.25, 0.8231], ["S", "2e", 0.9243, 0.25, 0.0762], ["S", "2e", 0.9273, 0.25, 0.6629], ["S", "4f", 0.4997, 0.0072, 0.2122]]}}, "notes_on_the_results": {"notes": ["Through its 8 S, Tl shares faces with 2 Sm, edges with 4 Tl, 2 Sm and 3 Ge, and corners with 2 Tl, 4 Sm and 2 Ge. Through its 8 S, Sm shares faces with 2 Tl, edges with 2 Tl, 4 Sm and 4 Ge, and corners with 4 Tl and 2 Sm. Through its 4 S, Ge shares edges with 3 Tl and 4 Sm, and corners with 2 Tl.", "The formation energy is relative to hcp Tl, rhombohedral Sm, diamond Ge and orthorhombic S₈.", "No moments survive from a start with parallel spins.", "The band gap is indirect, from Γ to the zone-boundary point k = (0.5, 0, −0.5). The least direct gap lies at a point near k = (0.1, 0, −0.19). Here k is in the reciprocal axes of the conventional cell.", "In VASP's r²SCAN, the gap with spin–orbit coupling is 2.25 eV, against 2.29 eV without it."], "on_the_method": {"known_error": "On compounds with a large volume per atom in our tests, it missed measured formation enthalpies by 0.06 eV per atom and volumes by 1.7% on average. Its competing phases and elements may have used any of our builds. Put on one zero, their energies agreed within 0.13 meV per atom in nine of ten, but about one magnetic run in fifty ended in another state."}}, "run_times": {"relaxation_and_ground_state": ["The learned potential PET-OMat, first guess at the structure, which DFT may not use (14 atoms): 14 s on 4 vCPUs (Intel Xeon).", "Our DFT code, r²SCAN+rVV10 single point (14 atoms, 24 k-points, spin-polarised): 27 s on 4 vCPUs (Intel Xeon).", "Our DFT code, r²SCAN+rVV10 relaxation, 2 runs (14 atoms): 8 s (24 k-points, 8 steps) and 19 s (120 k-points, 2 steps) on 16 vCPUs.", "Our DFT code, r²SCAN+rVV10 single point with band energies, 2 runs (14 atoms, 24 k-points): 4 s (bands at 75 k-points) and 11 s (bands at 27 k-points) on 16 vCPUs.", "Our DFT code, r²SCAN+rVV10 single point with band energies (14 atoms, 24 k-points, bands at 10 k-points): 22 s on 4 vCPUs (Intel Xeon)."]}}